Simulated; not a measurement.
{"formula": "C14H10N4", "space_group": "P2_1/c", "property": "relaxed structure and formation energy", "method": {"name": "r²SCAN+rVV10", "program": "dft", "known_error": "On molecular and organic crystals with hydrogen in our tests, none with a Hubbard U, it put 14 formation energies 0.1 eV per atom below their measured enthalpies, and made volumes 5% too small, on average. Its competing phases and elements may have used any of our builds. Put on one zero, their energies agreed within 0.13 meV per atom in nine of ten, but about one magnetic run in fifty ended in another state."}, "notes": ["The hull is built from a list of measured and predicted phases of these elements, in the same method. Most of those were relaxed by a learned potential and then loosely by DFT, which in a few left the potential's cell as it was.", "The formation energy leaves out zero-point energy, which matters with so much hydrogen.", "The cohesive energy is relative to free atoms, and not to free molecules.", "An organic compound can lie far above the hull and still keep, since its bonds change only over high barriers.", "The groups are judged by their atoms' distances, and leave out bonds to metals.", "A label such as C1 counts that element's sites, in the structure's order.", "The formation energy is relative to graphite, H₂ molecules and N₂ molecules.", "Our list of phases has no other structure of this formula, so none was compared.", "In a crystal of molecules, the gap in r²SCAN+rVV10 was typically 35 to 45% narrower than by G₀W₀ in our tests."], "values": {"formation_energy_eV_per_atom": 0.1, "energy_above_hull_meV_per_atom": 277, "cohesive_energy_eV_per_atom": 5.27, "band_gap_eV": 4.31, "gap_is_direct": false, "least_direct_gap_eV": 4.36, "density_g_per_cm3": 1.43, "volume_Å3_per_atom": 9.69, "magnetic_order": "none", "covalent_groups_of_non_metals_per_formula_unit": {"C14H10N4": 1}, "dimensions_of_bonding": 0, "is_polar": false, "nearest_neighbours_Å": {"C–H": 1.08, "C–N": 1.15, "C–C": 1.39}, "neighbours": {"C1 and C4": "3 C at 1.39 to 1.51 Å", "C2": "1 H at 1.08 Å and 2 C at 1.39 Å (C–C–C 122°)", "C3 and C6": "2 H at 1.09 to 1.10 Å (106 to 107° apart) and 2 C at 1.45 to 1.51 Å (C–C–C 113 to 114°)", "C5 and C7": "1 N at 1.15 to 1.16 Å and 1 C at 1.45 Å (N–C–C 179 to 180°)", "H1, H2, H3, H4 and H5": "1 C at 1.08 to 1.10 Å", "N1 and N2": "1 C at 1.15 to 1.16 Å"}, "lowest_mixture_of_other_formulas": [{"formula": "C", "share_of_atoms": 0.482}, {"formula": "NH3", "space_group": "P2_13", "share_of_atoms": 0.429, "formation_energy_eV_per_atom": -0.365, "structure_is_from": "the Materials Project"}, {"formula": "C3H6N6", "space_group": "P2_1/c", "share_of_atoms": 0.089, "formation_energy_eV_per_atom": -0.23}], "energy_above_that_mixture_meV_per_atom": 277}, "structure": {"cell": {"a": 8.627, "b": 8.172, "c": 8.087, "beta": 107.78}, "sites": [["C", "4e", 0.0623, 0.0754, 0.1621], ["C", "4e", 0.1008, 0.5921, 0.4343], ["C", "4e", 0.1226, 0.165, 0.3335], ["C", "4e", 0.1655, 0.5185, 0.5959], ["C", "4e", 0.1811, 0.0577, 0.4829], ["C", "4e", 0.3436, 0.5377, 0.6987], ["C", "4e", 0.4349, 0.6331, 0.6099], ["H", "4e", 0.0236, 0.2382, 0.3529], ["H", "4e", 0.1795, 0.6631, 0.3802], ["H", "4e", 0.2222, 0.2489, 0.3352], ["H", "4e", 0.3589, 0.5967, 0.8246], ["H", "4e", 0.4033, 0.0818, 0.2283], ["N", "4e", 0.2275, 0.5283, 0.1012], ["N", "4e", 0.5057, 0.7093, 0.5368]], "relaxed_in": "r²SCAN+rVV10", "before_relaxation": {"source": "a measured one from the Crystallography Open Database", "space_group": "P2_1/c", "cell": {"a": 8.818, "b": 8.377, "c": 8.174, "beta": 108.51}, "sites": [["C", "4e", 0.0643, 0.076, 0.1597], ["C", "4e", 0.0967, 0.5912, 0.4348], ["C", "4e", 0.1272, 0.1651, 0.3296], ["C", "4e", 0.1634, 0.5169, 0.5944], ["C", "4e", 0.1807, 0.0601, 0.4801], ["C", "4e", 0.3403, 0.5349, 0.6948], ["C", "4e", 0.4279, 0.6323, 0.6071], ["H", "4e", 0.0419, 0.2359, 0.3426], ["H", "4e", 0.1634, 0.6542, 0.3894], ["H", "4e", 0.2178, 0.2335, 0.3263], ["H", "4e", 0.351, 0.5836, 0.8083], ["H", "4e", 0.3896, 0.0724, 0.2161], ["N", "4e", 0.2227, 0.523, 0.0977], ["N", "4e", 0.4965, 0.7086, 0.5379]]}}, "measured": ["Measured at 153 K: a = 8.818 Å, b = 8.377 Å, c = 8.174 Å and β = 108.51° (Jene and Ibers, Acta Crystallographica C, 2000; COD 2010590). The relaxed volume is 5.2% smaller. In the measured cell, the relaxed fractional coordinates put every atom but H within 0.09 Å of its measured place, and every H within 0.21 Å. A measured place of H is often rough, above all where it was found with X-rays, which hardly see H and put it too near the atom that it is bonded to."], "notes_on_the_results": {"notes": ["DFT reaches this structure both by itself and after a learned potential has taken the relaxation's first steps. No distortion of lower symmetry was looked for, except any that an order of spins or orbitals brings, so the crystal may be unstable against one.", "Its volume ends 5% smaller than in the measured structure from which it began. The calculation leaves out thermal and zero-point expansion.", "The strongest bonds, judged by their lengths, form separate C₁₄H₁₀N₄ groups, and the shortest contact between those is H–N at 2.28 Å. Between atoms other than H it is C–N at 3.14 Å.", "No moments survive from a start with parallel spins.", "The band gap is indirect, from the zone-boundary point k = (0.5, 0, 0) to Γ. The least direct gap lies at Γ. Here k is in the reciprocal axes of the conventional cell."]}, "run_times": {"relaxation_and_ground_state": ["The learned potential PET-MAD, first guess at the structure, which DFT may not use (56 atoms): 27 s on 4 vCPUs (AMD EPYC).", "r²SCAN+rVV10 single point, 2 runs (56 atoms, spin-polarised): 10 s (16 k-points) and 20 s (3×3×3 k-mesh) on 16 vCPUs (Intel Xeon).", "r²SCAN+rVV10 relaxation, 5 runs (56 atoms): from 8 s (3×3×3 k-mesh, 2 steps) to 34 s (16 k-points, 12 steps) on 16 vCPUs (Intel Xeon), summing to 1.7 min.", "r²SCAN+rVV10 single point with band energies, 2 runs (56 atoms, 3×3×3 k-mesh): 13 s (bands at 20 k-points) and 20 s (bands at 56 k-points) on 16 vCPUs (Intel Xeon).", "Together these used 46 vCPU-minutes."]}}